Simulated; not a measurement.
{"formula": "Sn2Bi2Po5", "space_group": "P-3m1", "property": "optical response and colour of a metal", "method": {"name": "r²SCAN+rVV10", "program": "dft", "known_error": "In our tests on 21 metals, its reflectance near 633 nm missed the measured one by 4 percentage points in the median, but by 19 to 28 in copper, TiN and AuAl₂, and in an earlier test by 38 in VN."}, "notes": ["The spectrum is that of independent particles, without local fields or spin–orbit coupling. The free electrons' damping isn't calculated, but taken as 0.1 eV. The transitions between bands are smeared by 0.1 eV, and their lifetimes, which would smooth peaks and dips, are left out.", "A reflectance is a flat surface's at normal incidence, and the colour is that of its mirror reflection in daylight. They and ε are means over polarisations. The film is free-standing and has that mean ε, and the sunlight is AM1.5G. The sphere is far smaller than the wavelength, and a value for a range is a mean over photon energy.", "Local fields would change ε most for light polarised perpendicular to its layers.", "The remaining notes are on the crystal's structure and ground state.", "Nearly all the compounds of Po from which the hull is built are copies of like elements' compounds, so a missing competing phase is likelier than usual."], "caution": "Some of these results are doubtful; see the notes after them.", "structure": {"cell": {"a": 4.532, "c": 17.963}, "sites": [["Sn", "2d", "1/3", "2/3", 0.1061], ["Bi", "2c", 0, 0, 0.3262], ["Po", "1a", 0, 0, 0], ["Po", "2d", "1/3", "2/3", 0.4243], ["Po", "2d", "1/3", "2/3", 0.7898]], "relaxed_in": "r²SCAN+rVV10", "starting_structure": "a guess, made by putting other elements into another crystal's structure, with its cell estimated from like compounds, by learned potentials and a fit to DFT's volumes"}, "values": {"unscreened_plasma_energy_of_free_electrons_eV": null, "polarisation_of_plasmon_and_onset": "none, as they are those of the mean ε", "lowest_plasmon_eV": null, "interband_onset_eV": null, "reflectance_percent": {"450 nm": 82, "550 nm": 81, "633 nm": 79, "650 nm": 78}, "permittivity_at_633_nm": {"ε1": -32, "ε2": 43}, "interband_ε2": {"0.5 eV": 17, "0.75 eV": 35, "1 eV": 80, "1.25 eV": 109, "1.5 eV": 93, "2 eV": 40, "3 eV": 7.1, "5 eV": 1.5}, "plasmonic_quality_−ε1/ε2_at_633_nm": 0.75, "colour_CIELAB": {"L*": 92, "a*": -1, "b*": -1, "C*": 2}, "sunlight_absorbed_by_an_opaque_piece_percent": 23, "daylight_through_a_10_nm_film_percent": 10, "width_of_hyperbolic_range_eV": 0.0, "absorption_of_a_small_sphere_in_water_um2_per_um3": {"400 to 700 nm": 6.5, "700 to 1350 nm": 1.4}, "mean_interband_ε2_from_800_to_2500_nm": 72}, "ground_state": {"method": "r²SCAN+rVV10", "program": "dft", "energy_above_hull_meV_per_atom": 6, "magnetic_order": "none"}, "notes_on_the_results": {"notes": ["In this method it is a semimetal, whose few free carriers depend on how the Fermi level is smeared. Their plasma energy comes out about 0.2 eV, which is too rough to count as a value, and the plasmon gets none either.", "Up to 8 eV, the mean ε₂ of the transitions between bands has local peaks of 109 at 1.3 eV and 6.0 at 6.8 eV. It is already over 1 at 0.3 eV, the lowest energy that is looked at, so no onset is given.", "Between 0.5 and 5 eV, a small sphere of it in water absorbs with its most prominent peak at 4.72 eV, where its cross-section for each volume is 287 μm² per μm³ and ε is −3.9 + 1.4i for the polarisation that absorbs most. The sphere's plasmon needs ε₁ near −3.5 and a small ε₂.", "From 5.60 eV to 5.79 eV, ε₁ is negative for one polarisation and positive for another, and that is the widest of several such stretches. But to count as hyperbolic it has to be larger in size than ε₂ in both, and no such range is 0.05 eV wide. Within that stretch it comes nearest at 5.70 eV, where ε is 0.37 + 2.0i across c and −0.30 + 1.5i along c.", "The remaining notes are on the crystal's structure and ground state.", "The ground state's bands, in r²SCAN+rVV10, touch or overlap only slightly, and that functional can close a real gap.", "Spin–orbit coupling takes the ground state's density of states at the Fermi level from 0.00 to 0.09 per eV per atom."]}, "run_times": {"this_property": ["r²SCAN+rVV10 single point with independent-particle optics (9 atoms, 225 k-points, 85 empty bands, k·p interpolation between the k-points): 64 min on 4 vCPUs (Intel Xeon)."]}}